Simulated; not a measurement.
{"step": "SiH3OC(CH3)(CHC(CH3)(O))* → acac* + SiH3*", "abbreviations": {"acac": "acetylacetonate, C5H7O2"}, "face": "Pt(111)", "about": "Part of a network of reactions for the thermal atomic layer deposition of Pt on itself. The slab was cut from the crystal at rev-vdW-DF2's lattice (a = 3.954 Å), and is 6.8 Å thick, with its lowest 50% of atoms held. In rev-vdW-DF2's tests of this slab with Cl, CO and an adatom, a finer k-mesh than the energies' moved an energy of adsorption by up to 0.02 eV (1.5%), a wider cell (where the site was the same) by 0.03 eV (1.7%), and more held layers by 0.04 eV (2.7%), where the percentages are of those energies' mean size.", "method": "Plane-wave PAW DFT in our DFT code. rev-vdW-DF2 made the structures and vibrations, from starts that learned potentials proposed, and r²SCAN+rVV10, optB88-vdW and RPBE are single points on those structures. optB88-vdW is close kin to rev-vdW-DF2, so their agreement shows little, and RPBE has no dispersion, so it binds large fragments too weakly. A star marks what is adsorbed. Each fragment is alone in its cell on a clean face, where a film that grows is crowded and rough. Energies are electronic, with no zero-point energy unless they say so. The slab is Pt76, with its lowest 38 atoms held, in a cell of 1.29 nm² by 25 Å, with a dipole correction. Its k-mesh is 2×2 shifted for structures and 3×3 shifted for energies, which are extrapolated from a Gaussian smearing of 0.2 eV. Each energy had a search for lower electronic states. rev-vdW-DF2's also tested for a magnet, and the other methods have spin only where it found one. Wavenumbers are with the slab held still, so by the reduced mass the stretch of a bond to one of its atoms is too low, by up to about half where that atom is much the lighter. Reactants and products are each at their lowest found, and apart, from runs that aren't among those timed here. For a metal complex that any cycle doses, a whole silane, H2, O2, O3 and N2O, that is only among the forms in which it lands from the gas. Free molecules and solids were relaxed in rev-vdW-DF2 too, in cells and meshes of their own, and each method has one cutoff for them and the slab. Atoms count as bonded within 1.22 times the sum of their covalent radii plus 0.1 Å, and hollows of different stacking aren't told apart.", "search": "The learned potential PET-MAD began 36 scans and 80 guesses with the bonds half made, and refined the lowest. Another learned potential climbed from 32 copies of the lowest tops. DFT tried 3 of the lowest paths, and a lower one may exist. Moves between sites and conformers are taken to be faster than the step. One calculator jumped between all these structures, which is the likely cause of any warning on its trajectory's energy.", "known_errors": ["Against 15 barriers of small molecules on Ru, Rh, Ir and NiAl, derived from measurements (three are those of functionals that match molecular beams, one of them RPBE), the mean absolute error was 0.41 eV (46% of the mean size) in rev-vdW-DF2, 0.50 (55%) in r²SCAN+rVV10, 0.35 (39%) in optB88-vdW and 0.16 (18%) in RPBE. On average rev-vdW-DF2 put the 7 from the gas 0.56 eV (77%) too low, the 5 splittings on the surface 0.29 eV (31%) too low and the 3 recombinations 0.28 eV (22%) too high. In rev-vdW-DF2, 29 differences between them of over 0.2 eV (0.87 on average) were 58% off, and 86% had the right sign. So rev-vdW-DF2 missed our pass mark (0.2 eV and 25%, with differences under 50% off and 85% right in sign). RPBE met it. Trends between faces are barely tested. No measured case had a halogen, a precursor or a large ligand, or was on Mo or a silicide.", "A random 162 steps were searched again on PET-MAD alone, about three times as hard and from another seed. In rev-vdW-DF2 its top was over 0.1 eV lower (about 14% of a typical barrier) in 24, and that much higher in 11. Only 10 of the lower ones were converged saddles that lead to the products, and those were at most 0.5 eV lower.", "As a test of the program alone, VASP made r²SCAN+rVV10 single points on the same structures for 1099 steps of smaller fragments without spin. Its barriers differed from our DFT code's by a mean 0.004 eV (0.6% of their mean size), and by at most 0.03."], "outcome": "On the lowest proposed path DFT couldn't converge this step's saddle, so the barrier is only an estimate, which may be too high or too low. The top is no stationary point: DFT relaxed it with its reacting coordinates held where PET-MAD's path was highest, and with springs on any other bond within the adsorbate that was about to part. ", "reaction_energy_eV": {"rev-vdW-DF2": -0.37, "r²SCAN+rVV10": -0.5, "optB88-vdW": -0.28, "RPBE": -0.42, "range": "0.22 eV, 56% of their mean size (0.22 eV without RPBE)", "signs": "agree"}, "in_rev-vdW-DF2": {"apart": {"SiH3OC(CH3)(CHC(CH3)(O))*": "O to 1 Pt; C to 1 Pt; H to 1 Pt", "acac*": "O to 1 Pt (×2); C to 1 Pt (×2)", "SiH3*": "Si to 1 Pt"}, "at_the_top": {"bonds_to_the_slab_Å": {"O6–Pt(s)": [2.2], "C7–Pt(s)": [2.2]}, "own_bonds_Å": {"C1–C5": 1.5, "C5–O6": 1.25, "C5–C7": 1.48, "C7–C9": 1.42, "C9–C10": 1.49, "C9–O14": 1.32, "O14–Si15": 1.71, "Si15–H16": 1.48, "Si15–H17": 1.5, "Si15–H18": 1.49}, "bader_charge_e": 0.23, "bader_charges_e": {"C1": 0.01, "C5": 0.86, "O6": -1.05, "C7": -0.07, "C9": 0.64, "C10": 0.01, "O14": -1.36, "Si15": 2.75}, "work_function_eV": {"clean": 5.95, "with_it": 4.42}, "d_band_centre_of_the_bonded_atoms_when_clean_eV": -2.18, "largest_move_of_a_slab_atom_Å": 0.19}}, "notes": ["SiH3OC(CH3)(CHC(CH3)(O))* is taken as it lands from the gas, with no full bond from its Si to the slab. A form with one may be much lower, and may be the one in which it lands on another face.", "Past the top further bonds part, to give acac* + SiH* + 2 H*, so the path doesn't end at the equation's products, and any backward rate follows only from detailed balance.", "In RPBE the reactant lies above the free molecule at this structure, so that method's rates here mean little.", "In RPBE the top lies below the reactants or the products, so the barrier is only the rise to the higher of those."], "doubts": ["Some of these results are doubtful; see the notes after them."], "notes_on_the_results": {"doubts": ["On PET-MAD the molecule broke as it landed in 100 of 112 tries, so it probably also has a faster way to split than this one."]}, "run_times": ["a search for a fragment's poses with the learned potential PET-MAD (94 atoms): 2,156 s on 16 vCPUs (Intel Xeon).", "a search for a step's saddles with the learned potential PET-MAD (94 atoms): 3,822 s on 16 vCPUs (AMD EPYC).", "rev-vdW-DF2 search for a saddle and its ends in our DFT code, with the learned potential PET-MAD choosing the steps (94 atoms): 4,814 s on 16 vCPUs (Intel Xeon).", "rev-vdW-DF2 relaxation of a slab in our DFT code (76 atoms): 85 s on 16 vCPUs (Intel Xeon).", "rev-vdW-DF2 single point on a slab in our DFT code, with a search for lower electronic states, 3 runs (76 to 94 atoms): 26 to 675 s each on 16 vCPUs (AMD EPYC).", "r²SCAN+rVV10 single point on a slab in our DFT code, with a search for lower electronic states, 2 runs (76 to 94 atoms): 201 to 348 s each on 16 vCPUs (AMD EPYC).", "optB88-vdW single point on a slab in our DFT code, with a search for lower electronic states, 2 runs (76 to 94 atoms): 95 to 106 s each on 16 vCPUs (AMD EPYC).", "RPBE single point on a slab in our DFT code, with a search for lower electronic states, 2 runs (76 to 94 atoms): 55 to 88 s each on 16 vCPUs (AMD EPYC, Intel Xeon).", "searches for saddles and their ends with a learned potential, and not DFT (94 atoms): 31 s on one shared H100.", "rev-vdW-DF2 force constants of an adsorbate by finite differences in our DFT code, 3 runs (94 atoms): 842 to 2,688 s each on 16 vCPUs (AMD EPYC, Intel Xeon)."]}